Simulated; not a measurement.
{"formula": "YZr3Zn4", "space_group": "R-3m", "property": "relaxed structure and formation energy", "method": {"name": "r²SCAN", "program": "dft", "known_error": "On alloys and other crystals with few anions or none in our tests, it missed measured formation enthalpies by 0.05 eV per atom and volumes by 1.5% on average. Its competing phases and elements may have used any of our builds. Put on one zero, their energies agreed within 0.13 meV per atom in nine of ten, but about one magnetic run in fifty ended in another state."}, "notes": ["A learned potential took the relaxation's first steps, and DFT finished it. No distortion of lower symmetry was looked for, except any that an order of spins or orbitals brings, so the crystal may be unstable against one.", "The hull is built from a list of measured and predicted phases of these elements, in the same method. Most of those were relaxed by a learned potential and then loosely by DFT, which in a few left the potential's cell as it was.", "In our tests the cohesive energies of 22 transition metals missed by 0.4 eV per atom on average, and a compound carries its elements' errors in proportion.", "The states at the Fermi level are averaged over about 0.1 eV.", "A label such as Zr1 counts that element's sites, in the structure's order.", "The formation energy is relative to hcp Y (ferromagnetic in r²SCAN, unlike the real metal; the moments lower that metal by about 40 meV per Y atom), ω-Zr (lower in r²SCAN than its usual form) and hcp Zn.", "Our list of phases has no other structure of this formula, so none was compared."], "structure": {"cell": {"a": 4.776, "c": 23.426}, "sites": [["Y", "3a", 0, 0, 0], ["Zr", "3b", 0, 0, 0.5], ["Zr", "6c", 0, 0, 0.247], ["Zn", "6c", 0, 0, 0.1256], ["Zn", "6c", 0, 0, 0.3764]], "relaxed_in": "r²SCAN", "before_relaxation": {"source": "a calculated one from the Alexandria database", "space_group": "R-3m", "cell": {"a": 4.802, "c": 23.542}, "sites": [["Y", "3a", 0, 0, 0], ["Zr", "3b", 0, 0, 0.5], ["Zr", "6c", 0, 0, 0.247], ["Zn", "6c", 0, 0, 0.1256], ["Zn", "6c", 0, 0, 0.3762]]}}, "values": {"formation_energy_eV_per_atom": -0.29, "energy_above_hull_meV_per_atom": 48, "cohesive_energy_eV_per_atom": 3.67, "band_gap_eV": 0.0, "states_at_fermi_level_per_eV_per_atom": 0.63, "unenhanced_sommerfeld_coefficient_mJ_per_K2_per_mol_of_atoms": 1.5, "density_g_per_cm3": 6.72, "volume_Å3_per_atom": 19.28, "magnetic_order": "none", "dimensions_of_bonding": 3, "is_polar": false, "nearest_neighbours_Å": {"Zr–Zn": 2.84, "Y–Zn": 2.94}, "neighbours": {"Y": "8 Zn at 2.94 Å and 6 Zr at 3.42 Å", "Zr1": "8 Zn (2 at 2.89 and 6 at 2.92 Å) and 6 Zr at 3.34 Å", "Zr2": "8 Zn at 2.84 to 3.03 Å, 3 Zr at 3.34 Å and 3 Y at 3.42 Å", "Zn1": "7 Zr (1 at 2.84, 3 at 2.91 and 3 at 2.92 Å) and 1 Y at 2.94 Å", "Zn2": "5 Zr (1 at 2.89, 3 at 2.94 and 1 at 3.03 Å) and 3 Y at 2.94 Å"}, "shortest_distances_of_other_pairs_Å": {"Zn–Zn": 3.36}, "lowest_mixture_of_other_formulas": [{"formula": "ZrZn", "space_group": "Pm-3m", "share_of_atoms": 0.75, "formation_energy_eV_per_atom": -0.322, "structure_is_from": "the Materials Project"}, {"formula": "YZn", "space_group": "Pm-3m", "share_of_atoms": 0.25, "formation_energy_eV_per_atom": -0.385, "structure_is_from": "the Materials Project"}], "energy_above_that_mixture_meV_per_atom": 48}, "notes_on_the_results": {"notes": ["No lower state came from starting with parallel or opposed spins."]}, "run_times": {"relaxation_and_ground_state": ["The learned potential PET-MAD, first guess at the structure, which DFT may not use (8 atoms): 14 s on 4 vCPUs (AMD EPYC).", "r²SCAN single point, 10 runs: from 7 s (8 atoms, 256 k-points, light settings) to 26 s (16 atoms, 121 k-points, spin-polarised, light settings) on 4 vCPUs (AMD EPYC), summing to 2.4 min.", "r²SCAN single point, 2 runs (16 atoms, 128 k-points, spin-polarised, light settings): 18 to 20 s each on 16 vCPUs (AMD EPYC).", "r²SCAN relaxation (8 atoms, 256 k-points, 4 steps): 16 s on 4 vCPUs (AMD EPYC).", "r²SCAN single point with band energies (8 atoms, 256 k-points, bands at 154 k-points): 17 s on 4 vCPUs (AMD EPYC).", "Together these used 23 vCPU-minutes."]}}